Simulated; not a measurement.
{"formula": "SrCaInN", "space_group": "Cmcm", "property": "plasma frequency and Fermi velocity", "method": {"name": "r²SCAN", "program": "The DFT code and BoltzTraP2 26.3.1", "known_error": "In our tests on 28 metals, its plasma frequencies missed the measured ones by 13% in the median and were mostly too high, most of all in the magnets Fe and FeSn, at 1.7 and 2.6 times the measured."}, "notes": ["BoltzTraP2 interpolated the bands from 507 irreducible k-points. The sums over the Fermi surface are at 300 K, without spin–orbit coupling. The plasma frequency is Drude's, unscreened. All electrons are taken to have one mean free path λ, which isn't calculated. Correlations that make electrons heavier are left out."], "structure": {"cell": {"a": 3.649, "b": 21.541, "c": 4.966}, "sites": [["Sr", "4c", 0, 0.1215, 0.25], ["Ca", "4c", 0, 0.2766, 0.25], ["In", "4c", 0, 0.4651, 0.25], ["N", "4c", 0, 0.7032, 0.25]], "relaxed_in": "r²SCAN", "starting_structure": "a calculated one, made by putting other elements into a structure from the Materials Project or the Crystallography Open Database and relaxing it with the learned potential PET-OMat"}, "values": {"plasma_frequency_eV": 2.57, "rms_fermi_velocity_1e5_m_per_s": 4.65, "resistivity_times_mean_free_path_1e-16_ohm_m2": 38.2, "lowest_plasma_frequency_eV": 0.58, "highest_plasma_frequency_eV": 3.35, "resistivity_times_mean_free_path_along_best_axis_1e-16_ohm_m2": 22.7, "resistivity_times_mean_free_path_along_worst_axis_1e-16_ohm_m2": 438}, "ground_state": {"method": "r²SCAN", "program": "dft", "energy_above_hull_meV_per_atom": 7, "magnetic_order": "none"}, "notes_on_the_results": {"notes": ["The plasma frequency is 3.35 eV along a, 2.87 along c and 0.58 along b, with a root mean square of 2.57. On their own k-mesh, these sums have 0.28 states per eV and atom at the Fermi level.", "The resistivity times λ is 22.7 × 10⁻¹⁶ Ω m² along a, 30.9 along c and 438 along b, with a harmonic mean of 38.2."]}, "run_times": {"this_property": ["r²SCAN single point with band energies, 5 runs (8 atoms, 336 k-points): from 8 s (bands at 96 k-points) to 32 s (bands at 320 k-points) on 16 vCPUs (AMD EPYC), summing to 85 s.", "BoltzTraP2, band interpolation and Boltzmann transport, 3 runs (8 atoms, 4 bands): from 4 s (96 irreducible k-points) to 5 s (507 irreducible k-points) on 4 vCPUs (AMD EPYC), summing to 14 s.", "Together these used 24 vCPU-minutes."]}}